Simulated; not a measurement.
{"material": "amorphous SiO₂/largely crystalline HfO₂ with an oxide layer of 50% Ca and 50% Zr", "family": "dipole layers between amorphous silica and largely crystalline hafnia", "design": {"dopant": "Zr", "codopant": "Ca", "share": 50}, "added_cations_1e14_per_cm2": {"Ca": 3.63, "Zr": 3.63}, "method": "Learned potentials made this structure. NEP89 quenched the two films, and PET-MAD relaxed them, and then, with every mass set to 25 u, melted the middle of the stack at 5000 K, held it at 3200 K for 4.5 ps, cooled it to 1400 K in 9 ps and then to 100 K, and relaxed it. r²SCAN at 500 eV (PAW, Γ point, dipole correction) then relaxed it for up to 12 steps, towards 0.12 eV/Å. Atoms tagged 0 stayed where the potentials put them, and those tagged 2 moved as one body. The undoped stacks' and crystalline oxides' values were calculated beforehand in the DFT code, with the same PAW files. A threshold shift is the vacuum step of a blank, which is the same stack with a layer of HfO₂, less this stack's.", "check_against_measurements": "This method missed its check: for six elements, differences between mean shifts were 0.32 V off, where 0.25 was allowed and predicting no change gives 0.44. That supports a large change's direction, and not its size. The other quantities are unchecked. No measured shift was compared for Ca. No measured shift was compared for Zr.", "limits": "There is no silicon channel, gate metal or fixed charge, and the layer was put at the interface by hand. The potentials have no explicit long-range electrostatics. PET-MAD's energies favour large dipoles more than r²SCAN's do, so it probably exaggerates differences between layers. The slab's free faces can set its gap. The melt's height is fixed by an assumed volume for each oxide, which the added thickness mostly repeats.", "note": "This is one small glass. Its step scatters from glass to glass by 0.6 to 1.2 V, depending on the layer, so only the mean of many is a prediction. A state's shares are as the DFT code divides it among the atoms, and another division would give other shares.", "zero_of_the_shifts": "The blank only adds HfO₂ to HfO₂, which should shift nothing, yet its vacuum step lies 0.26 ± 0.05 V from that of the stack with no layer, for an unknown cause. So the zero of these shifts is unsure by about that much, and those from the blank were mostly more negative than the measured ones.", "threshold_shift_of_all_cells_V": {"mean": -0.482, "standard_error": 0.075, "cells": 127, "mean_from_the_stack_with_no_layer": -0.213}, "r2SCAN": {"vacuum_step_hafnia_less_silica_eV": -2.635, "slab_gap_eV": 2.208, "highest_filled_state_shares": {"O": 0.95, "Si": 0.04, "Hf": 0.0, "Zr": 0.0, "Ca": 0.01}, "lowest_empty_state_shares": {"O": 0.37, "Si": 0.0, "Hf": 0.41, "Zr": 0.21, "Ca": 0.01}, "threshold_shift_V": 1.115, "largest_force_left_eV_per_angstrom": 0.075, "dopants": {"Ca": {"effective_coordination_number": 4.35, "oxygen_bond_angstrom": 2.318, "share_of_its_oxygens_on_Si": 0.45, "share_of_its_oxygens_on_Hf": 0.6}, "Zr": {"effective_coordination_number": 4.75, "oxygen_bond_angstrom": 2.06, "share_of_its_oxygens_on_Si": 0.44, "share_of_its_oxygens_on_Hf": 0.67}}, "Si_O_Si_bridges": 37, "oxygens_on_one_Si": 23, "O_O_bonds": 0}, "structure_from_the_learned_potentials": {"cell_angstrom": [10.5, 10.5, 29.0], "elements": "O Si O Si O O O Si O O Si Si O O Si Si O Si O Si O O O O O O Si O O Si Si O Si O O O O O O O O O Si O Si Si Si Si O O O O O O O O Si Si O O O O Si Si O O Si O O O O Si O O Hf O Hf O O O O O O O Hf Hf O Hf O O O O O O O O O O O Hf O Hf O O O Hf Hf O Hf O Hf O O O O Hf O O O O O Hf Hf Hf O Hf O Hf O O O O O Hf Hf O Hf Hf Hf O Hf O Hf O O O O O O Zr Zr Zr Ca O Ca O O O Ca O Zr O Ca O", "tags": "10011010111001110001011000111001110010000001100101111000100010110011111012112111111111122212211122222221211122212221212122211111222121122221112211111111111111111111", "positions_angstrom": [[6.979, 9.725, 13.801], [8.084, 5.656, 6.605], [2.458, 1.23, 7.801], [0.114, 10.242, 14.799], [4.387, 6.439, 9.987], [4.621, 7.228, 5.51], [2.423, 3.008, 9.846], [8.967, 0.831, 7.189], [5.481, 2.89, 16.238], [6.279, 8.231, 10.859], [0.795, 1.302, 12.1], [7.81, 8.662, 6.806], [7.625, 8.585, 8.44], [8.289, 6.846, 10.432], [6.936, 3.279, 16.953], [7.692, 8.309, 10.037], [8.011, 5.58, 8.233], [2.859, 3.557, 5.772], [8.404, 7.239, 6.278], [4.728, 7.681, 11.159], [5.014, 1.647, 7.248], [7.658, 2.975, 11.179], [9.839, 0.989, 15.621], [6.356, 9.006, 6.174], [0.539, 3.223, 7.97], [4.599, 8.04, 7.973], [6.179, 2.358, 11.167], [9.51, 4.536, 10.393], [4.429, 6.894, 12.597], [5.016, 5.669, 5.924], [3.93, 6.607, 8.4], [8.968, 9.338, 10.428], [1.27, 7.295, 9.36], [1.729, 6.731, 10.761], [9.648, 1.973, 6.241], [4.716, 5.544, 7.502], [0.611, 0.371, 10.802], [10.43, 6.488, 8.957], [6.643, 5.344, 5.84], [5.637, 10.237, 8.763], [2.336, 6.854, 8.157], [2.965, 3.714, 7.384], [6.07, 1.26, 8.395], [9.582, 9.142, 14.213], [6.566, 0.751, 13.466], [10.417, 3.417, 6.451], [4.815, 8.59, 6.444], [8.045, 8.876, 14.629], [9.85, 0.458, 8.484], [0.381, 3.924, 15.133], [5.148, 1.124, 14.224], [2.275, 1.928, 12.23], [6.264, 0.882, 11.874], [3.967, 4.629, 5.177], [7.546, 1.38, 7.748], [0.984, 8.976, 9.049], [4.797, 8.216, 16.98], [3.644, 0.997, 6.659], [3.87, 9.921, 6.229], [9.304, 4.615, 6.22], [5.036, 3.152, 11.981], [1.226, 3.705, 5.468], [9.068, 5.823, 9.475], [9.021, 3.657, 11.642], [8.76, 9.914, 6.402], [3.258, 1.998, 5.412], [10.296, 9.971, 9.685], [4.963, 9.682, 16.364], [5.774, 2.289, 9.618], [10.127, 2.477, 12.168], [8.047, 9.208, 16.267], [2.073, 2.758, 8.336], [9.06, 5.314, 19.481], [3.19, 9.1, 22.001], [9.203, 3.026, 14.467], [1.328, 2.387, 20.152], [1.438, 7.986, 22.287], [2.952, 0.314, 17.616], [1.701, 6.767, 14.781], [3.295, 4.473, 13.576], [1.156, 7.078, 17.886], [8.277, 3.554, 16.115], [4.938, 2.489, 20.25], [0.603, 4.182, 17.693], [1.678, 9.184, 17.847], [2.882, 6.602, 19.636], [6.388, 5.071, 16.801], [10.189, 0.073, 23.389], [8.437, 4.17, 23.816], [4.936, 4.17, 23.823], [1.08, 9.654, 15.966], [8.44, 1.364, 23.764], [1.44, 9.424, 23.813], [4.36, 5.365, 19.087], [3.574, 2.602, 17.951], [1.794, 10.397, 19.692], [10.188, 9.1, 22.0], [8.437, 9.422, 23.815], [4.938, 6.613, 23.766], [3.19, 5.32, 23.392], [10.185, 1.323, 21.805], [3.19, 0.069, 23.392], [1.435, 6.614, 23.758], [4.976, 7.87, 20.242], [1.434, 1.366, 23.762], [10.472, 0.588, 19.889], [6.775, 1.754, 19.591], [7.25, 1.56, 17.413], [6.688, 0.071, 23.392], [3.191, 3.85, 22.001], [8.436, 2.735, 22.29], [10.195, 9.479, 18.464], [6.684, 3.851, 22.002], [3.19, 1.323, 21.81], [4.939, 9.421, 23.819], [8.799, 0.264, 17.342], [6.683, 6.574, 21.81], [8.589, 2.609, 20.208], [6.686, 9.102, 22.0], [8.276, 7.883, 20.086], [10.188, 6.572, 21.805], [8.437, 7.986, 22.289], [6.687, 5.319, 23.394], [10.42, 3.814, 19.439], [4.81, 7.094, 15.818], [6.516, 8.964, 19.633], [2.919, 5.076, 16.35], [0.796, 5.624, 16.21], [1.441, 4.172, 23.815], [3.189, 6.573, 21.808], [4.942, 1.364, 23.768], [9.36, 6.384, 16.801], [8.439, 6.611, 23.759], [3.411, 1.255, 19.52], [4.389, 4.37, 17.383], [10.189, 3.848, 22.0], [4.938, 7.983, 22.29], [1.44, 2.734, 22.288], [10.189, 5.32, 23.388], [1.41, 7.959, 20.202], [4.372, 1.098, 16.275], [8.008, 0.025, 19.351], [4.937, 2.733, 22.292], [6.687, 1.325, 21.808], [3.504, 8.053, 17.997], [3.727, 8.887, 11.047], [8.808, 4.369, 13.076], [1.259, 5.373, 19.916], [10.144, 1.642, 18.26], [3.521, 6.31, 14.334], [3.695, 2.551, 13.409], [10.18, 6.973, 19.45], [3.577, 10.359, 9.606], [7.615, 7.319, 14.58], [1.281, 2.335, 16.639], [6.242, 7.895, 17.856], [2.928, 1.84, 15.207], [6.6, 3.532, 18.568], [2.927, 4.87, 11.059], [7.74, 1.731, 13.94], [7.5, 6.726, 16.429], [0.705, 0.465, 13.498], [6.708, 5.416, 19.854], [5.306, 0.144, 19.348]]}, "structure_after_r2SCAN": {"cell_angstrom": [10.5, 10.5, 29.0], "elements": "O Si O Si O O O Si O O Si Si O O Si Si O Si O Si O O O O O O Si O O Si Si O Si O O O O O O O O O Si O Si Si Si Si O O O O O O O O Si Si O O O O Si Si O O Si O O O O Si O O Hf O Hf O O O O O O O Hf Hf O Hf O O O O O O O O O O O Hf O Hf O O O Hf Hf O Hf O Hf O O O O Hf O O O O O Hf Hf Hf O Hf O Hf O O O O O Hf Hf O Hf Hf Hf O Hf O Hf O O O O O O Zr Zr Zr Ca O Ca O O O Ca O Zr O Ca O", "tags": "10011010111001110001011000111001110010000001100101111000100010110011111012112111111111122212211122222221211122212221212122211111222121122221112211111111111111111111", "positions_angstrom": [[7.106, 9.548, 13.648], [8.084, 5.656, 6.605], [2.458, 1.23, 7.801], [0.304, 10.19, 14.638], [4.399, 6.457, 9.973], [4.621, 7.228, 5.51], [2.37, 3.077, 9.842], [8.967, 0.831, 7.189], [5.601, 2.949, 15.989], [6.327, 8.227, 10.844], [1.012, 1.315, 11.994], [7.81, 8.662, 6.806], [7.625, 8.585, 8.44], [8.322, 6.844, 10.437], [7.04, 3.274, 16.763], [7.733, 8.31, 10.03], [8.011, 5.58, 8.233], [2.859, 3.557, 5.772], [8.404, 7.239, 6.278], [4.783, 7.702, 11.125], [5.014, 1.647, 7.248], [7.954, 2.663, 11.019], [10.03, 0.913, 15.495], [6.356, 9.006, 6.174], [0.539, 3.223, 7.97], [4.599, 8.04, 7.973], [6.404, 2.241, 11.108], [9.557, 4.535, 10.337], [4.52, 6.881, 12.54], [5.016, 5.669, 5.924], [3.93, 6.607, 8.4], [9.009, 9.33, 10.428], [1.257, 7.3, 9.352], [1.74, 6.777, 10.756], [9.648, 1.973, 6.241], [4.716, 5.544, 7.502], [0.673, 0.388, 10.736], [10.43, 6.488, 8.957], [6.643, 5.344, 5.84], [5.637, 10.237, 8.763], [2.336, 6.854, 8.157], [2.965, 3.714, 7.384], [6.07, 1.26, 8.395], [9.754, 9.121, 14.024], [6.731, 0.6, 13.354], [10.417, 3.417, 6.451], [4.815, 8.59, 6.444], [8.243, 8.773, 14.451], [9.85, 0.458, 8.484], [0.481, 3.894, 14.963], [5.347, 1.015, 14.14], [2.532, 1.84, 12.1], [6.424, 0.746, 11.772], [3.967, 4.629, 5.177], [7.546, 1.38, 7.748], [0.984, 8.976, 9.049], [4.898, 8.17, 16.806], [3.644, 0.997, 6.659], [3.87, 9.921, 6.229], [9.304, 4.615, 6.22], [5.429, 3.108, 12.056], [1.226, 3.705, 5.468], [9.071, 5.822, 9.46], [9.162, 3.559, 11.532], [8.76, 9.914, 6.402], [3.258, 1.998, 5.412], [10.311, 9.983, 9.672], [5.07, 9.621, 16.176], [5.845, 2.309, 9.612], [10.39, 2.535, 12.111], [8.191, 9.133, 16.086], [2.073, 2.758, 8.336], [9.094, 5.212, 19.326], [3.266, 9.037, 21.782], [9.332, 2.934, 14.318], [1.412, 2.342, 19.944], [1.513, 7.922, 22.068], [3.052, 0.301, 17.427], [1.764, 6.697, 14.609], [3.413, 4.414, 13.423], [1.376, 6.992, 17.702], [8.417, 3.495, 15.975], [5.008, 2.444, 20.046], [0.656, 4.123, 17.509], [1.808, 9.156, 17.67], [2.874, 6.527, 19.379], [6.566, 5.08, 16.695], [10.264, 0.01, 23.171], [8.513, 4.107, 23.597], [5.012, 4.106, 23.604], [1.281, 9.553, 15.759], [8.515, 1.301, 23.546], [1.516, 9.361, 23.594], [4.422, 5.349, 18.867], [3.732, 2.575, 17.753], [1.875, 10.354, 19.49], [10.263, 9.037, 21.781], [8.512, 9.359, 23.597], [5.013, 6.55, 23.547], [3.265, 5.257, 23.173], [10.261, 1.26, 21.586], [3.266, 0.006, 23.173], [1.51, 6.551, 23.54], [5.103, 7.838, 20.038], [1.51, 1.302, 23.543], [10.534, 0.516, 19.672], [6.84, 1.708, 19.379], [7.278, 1.506, 17.195], [6.764, 0.008, 23.173], [3.266, 3.787, 21.782], [8.512, 2.671, 22.071], [10.294, 9.468, 18.201], [6.76, 3.788, 21.783], [3.265, 1.26, 21.591], [5.014, 9.358, 23.6], [8.884, 0.244, 17.13], [6.758, 6.511, 21.591], [8.661, 2.531, 20.001], [6.761, 9.039, 21.781], [8.366, 7.833, 19.855], [10.263, 6.509, 21.586], [8.512, 7.922, 22.07], [6.762, 5.256, 23.175], [10.449, 3.717, 19.236], [4.892, 6.994, 15.699], [6.615, 8.932, 19.444], [2.967, 4.989, 16.194], [0.926, 5.573, 16.055], [1.516, 4.109, 23.596], [3.265, 6.51, 21.589], [5.017, 1.301, 23.549], [9.501, 6.468, 16.942], [8.515, 6.548, 23.541], [3.484, 1.222, 19.316], [4.506, 4.352, 17.181], [10.265, 3.785, 21.782], [5.014, 7.92, 22.072], [1.515, 2.671, 22.069], [10.264, 5.257, 23.17], [1.449, 7.905, 19.974], [4.553, 1.065, 16.13], [8.114, -0.008, 19.139], [5.013, 2.67, 22.073], [6.762, 1.262, 21.589], [3.623, 8.053, 17.833], [3.79, 8.914, 11.058], [8.798, 4.232, 12.957], [1.284, 5.305, 19.697], [10.21, 1.62, 18.075], [3.604, 6.249, 14.193], [3.935, 2.502, 13.275], [10.217, 6.858, 19.14], [3.529, 10.012, 9.322], [7.925, 7.183, 14.469], [1.437, 2.309, 16.452], [6.345, 7.865, 17.672], [3.127, 1.825, 15.063], [6.668, 3.48, 18.378], [2.871, 4.899, 11.014], [7.941, 1.532, 13.859], [7.663, 6.742, 16.341], [0.899, 0.48, 13.389], [6.754, 5.425, 19.606], [5.394, 0.11, 19.132]]}, "run_times": ["melt and quench of 2 cells with the learned potential PET-MAD, 64 runs (164 atoms): 1,963 to 5,732 s each on 4 vCPUs (AMD EPYC, Intel Xeon).", "r²SCAN relaxation, 127 runs (164 atoms): 104 to 916 s each on 16 vCPUs (AMD EPYC, Intel Xeon).", "HSE06 single point, 4 runs (164 atoms): 477 to 692 s each on 16 vCPUs (AMD EPYC, Intel Xeon)."]}